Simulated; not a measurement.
{"formula": "Mg3Si2O5(OH)4", "space_group": "P6_3cm", "property": "Bader charges", "method": {"name": "r²SCAN+rVV10, with Bader's analysis of the density", "program": "our DFT code", "known_error": "In our tests on over 100 crystals, our DFT code's and VASP's mean charges of an element differed by 0.01 e in the median, and by about 0.3 e at most, in perchlorates, where our DFT code's match a calculation with all the electrons."}, "notes": ["Sites are numbered by element in the order of the structure's list, and are given only where an element's atoms differ by 0.05 e or more.", "A Bader charge is not an oxidation state: in a salt it's usually smaller, and in an alloy it also counts how the atoms share the space.", "Our own script averages the atoms' charges, and gives any maximum of the density on a bond between two like atoms of a non-metal or metalloid to those atoms.", "The remaining notes are on the crystal's structure and ground state.", "The gap in r²SCAN+rVV10 is typically 20 to 30% too narrow, by our tests."], "structure": {"cell": {"a": 5.302, "c": 14.436}, "sites": [["Mg", "6c", 0.3316, 0, 0], ["H", "2a", 0, 0, 0.1445], ["H", "6c", 0.3471, 0, 0.3665], ["Si", "4b", "1/3", "2/3", 0.1918], ["O", "2a", 0, 0, 0.0781], ["O", "4b", "1/3", "2/3", 0.0814], ["O", "6c", 0.3344, 0, 0.4329], ["O", "6c", 0.4889, 0, 0.2336]], "relaxed_in": "r²SCAN+rVV10", "starting_structure": "a measured one from the Crystallography Open Database"}, "values": {"mean_charges_e": {"Mg": 1.76, "H": 0.58, "Si": 3.33, "O": -1.59}, "charges_of_unlike_sites_e": {"O1": -1.43, "O2": -1.7, "O3": -1.47, "O4": -1.68}, "mean_basin_volumes_Å3": {"Mg": 4.5, "H": 2.7, "Si": 2.8, "O": 16.0}}, "ground_state": {"method": "r²SCAN+rVV10", "program": "our DFT code", "energy_above_hull_meV_per_atom": 0, "magnetic_order": "none"}, "run_times": {"this_property": ["Our DFT code, r²SCAN+rVV10 single point with Bader charges (36 atoms, 147 k-points): 15 s on 16 vCPUs (AMD EPYC)."]}}